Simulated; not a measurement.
{"formula": "CaCuO2", "space_group": "Cmmm", "property": "relaxed structure and formation energy", "method": {"name": "r²SCAN", "program": "dft", "known_error": "On oxides and halides in our tests, it missed measured formation enthalpies by 0.07 eV per atom and volumes by 1% on average. Its competing phases and elements may have used one too. Put on one zero, their energies agreed within 0.13 meV per atom in nine of ten, but about one magnetic run in fifty ended in another state."}, "notes": ["A learned potential took the relaxation's first steps, and DFT finished it. No distortion of lower symmetry was looked for, except any that an order of spins or orbitals brings, so the crystal may be unstable against one.", "The hull is built from a list of measured and predicted phases of these elements, in the same method. Most of those were relaxed by a learned potential and then loosely by DFT, which in a few left the potential's cell as it was.", "In our tests the cohesive energies of 22 transition metals missed by 0.4 eV per atom on average, and a compound carries its elements' errors in proportion.", "A label such as O1 counts that element's sites, in the structure's order.", "The crystal's relaxation began in space group P2_12_12 with 16 atoms in the primitive cell, and ended within 0.03 Å of the higher symmetry of space group Cmmm.", "The formation energy is relative to fcc Ca, fcc Cu and O₂ molecules.", "A real form can lie above another if it is made at high pressure or temperature. DFT can also misrank two forms, as r²SCAN puts rutile above anatase, and hcp Co above bcc.", "Its gap is called direct or indirect in the zone of the magnetic cell, which is twice as large as the crystal's primitive cell and folds its bands.", "r²SCAN can choose the wrong magnetic order, or give one to a crystal that really has none."], "caution": "Some of these results are doubtful; see the notes after them.", "structure": {"cell": {"a": 5.408, "b": 11.029, "c": 3.143}, "sites": [["Ca", "4i", 0, 0.1357, 0], ["Cu", "4j", 0, 0.3775, 0.5], ["O", "4f", 0.25, 0.25, 0.5], ["O", "4h", 0.2461, 0, 0.5]], "relaxed_in": "r²SCAN", "before_relaxation": {"source": "a calculated one from the Materials Project", "space_group": "P2_12_12", "cell": {"a": 5.46, "b": 11.135, "c": 3.203}, "sites": [["Ca", "4c", 0.0244, 0.1373, 0.0046], ["Cu", "4c", 0.015, 0.3781, 0.4929], ["O", "4c", 0.2267, 0.7543, 0.499], ["O", "4c", 0.2435, 0.0061, 0.5155]]}}, "values": {"formation_energy_eV_per_atom": -1.955, "energy_above_hull_meV_per_atom": 57, "cohesive_energy_eV_per_atom": 4.87, "band_gap_eV": 0.87, "gap_is_direct": false, "least_direct_gap_eV": 1.21, "density_g_per_cm3": 4.8, "volume_Å3_per_atom": 11.72, "magnetic_order": "antiferromagnetic", "kind_of_order_is_decided_in_this_method": true, "net_moment_μB_per_formula_unit": 0.0, "dimensions_of_bonding": 3, "is_polar": false, "nearest_neighbours_Å": {"Cu–O": 1.93, "Ca–O": 2.43}, "neighbours": {"Ca": "8 O (4 at 2.43 and 4 at 2.55 Å) [CaO₈ cube]", "Cu": "4 O (2 at 1.93 and 2 at 1.95 Å) [CuO₄ square]", "O1": "2 Cu at 1.95 Å (180° apart) and 4 Ca at 2.43 Å", "O2": "2 Cu at 1.93 Å (89° apart) and 4 Ca at 2.55 Å"}, "shortest_distances_of_other_pairs_Å": {"Cu–Cu": 2.7, "Ca–Ca": 2.99, "Ca–Cu": 3.1}, "lowest_mixture_of_other_formulas": [{"formula": "Ca2CuO3", "space_group": "Immm", "share_of_atoms": 0.6, "formation_energy_eV_per_atom": -2.418, "structure_is_from": "the Materials Project"}, {"formula": "CaCu3O4", "space_group": "Pm-3n", "share_of_atoms": 0.4, "formation_energy_eV_per_atom": -1.402, "structure_is_from": "the Materials Project"}], "energy_above_that_mixture_meV_per_atom": 57}, "measured": ["Measured on CaCuO2 (P4/mmm): band gap 1.5 eV."], "notes_on_the_results": {"notes": ["Through its 8 O, Ca shares faces with 3 Ca, edges with 4 Ca and 6 Cu, and corners with 4 Ca and 4 Cu. Through its 4 O, Cu shares edges with 6 Ca and 1 Cu, and corners with 4 Ca and 2 Cu (Cu–O–Cu 180°).", "Another structure of this formula, one from the Materials Project in space group P4/mmm, lies 49 meV per atom below the crystal. That structure has a formation energy of −2.004 eV per atom and 11.6 Å³ per atom, and is listed with 4 atoms in its primitive cell. On its own mesh of k-points, that structure's gap is 0.2 eV in r²SCAN (a full calculation may find another magnetic order, and a gap that differs by about 1 eV). The Materials Project or the COD lists a sample in that space group.", "The relaxed crystal is itself among the listed phases, one from the Materials Project, and the Materials Project or the COD lists a sample in that entry's space group, which needn't be the relaxed crystal's.", "Without a U, the gap in r²SCAN of a compound with moments on an open d shell can be several times too narrow."]}, "run_times": {"relaxation_and_ground_state": ["r²SCAN single point, 8 runs (16 atoms): from 12 s (162 k-points, light settings) to 2.6 min (504 k-points, spin-polarised) on 4 vCPUs, summing to 7.1 min.", "r²SCAN single point, 10 runs (spin-polarised): from 8 s (32 atoms, 81 k-points, light settings) to 21 s (32 atoms, 72 k-points, light settings) on 16 vCPUs (AMD EPYC), summing to 1.9 min.", "r²SCAN relaxation, 2 runs (16 atoms, 216 k-points, 7 steps): 63 s and 98 s (spin-polarised) on 4 vCPUs.", "r²SCAN relaxation (32 atoms, 48 k-points, spin-polarised, 6 steps): 34 s on 16 vCPUs (AMD EPYC).", "r²SCAN relaxation (32 atoms, 108 k-points, spin-polarised, 2 steps): 4 s on one H100 GPU.", "r²SCAN single point (16 atoms, 162 k-points, spin-polarised, light settings): 97 s on 4 vCPUs (AMD EPYC).", "r²SCAN single point with band energies, 2 runs (16 atoms, 240 k-points, spin-polarised): 16 s (bands at 62 k-points) and 21 s (bands at 116 k-points) on 16 vCPUs (AMD EPYC).", "Together these used 95 vCPU-minutes and 4 s of an H100."]}}